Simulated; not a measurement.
{"formula": "ZrPtGe", "space_group": "Pnma", "property": "Seebeck coefficient against doping and temperature", "of": {"carriers": "electrons"}, "method": {"name": "Boltzmann equation at a constant relaxation time, on r²SCAN's bands with spin–orbit coupling", "program": "The DFT code and BoltzTraP2 26.3.1", "known_error": "In our tests on six undoped semimetals at 300 K, it had the wrong sign in four, and missed the measured coefficients by 9 to 177 μV/K. In later tests with the DFT code on ScAs and WSi₂, whose bands overlap by over 1 eV, it had the right signs, and missed their small coefficients by up to 7 μV/K. Our only test on a doped crystal whose bands overlap by over 0.1 eV in r²SCAN was Cu₃SbSe₄, which is really a semiconductor, and there it missed measured coefficients by up to 340 μV/K."}, "notes": ["BoltzTraP2 interpolated the bands from 681 k-points that symmetry leaves distinct, and misses further points near the edges by about 3 meV.", "Each mass is that of one parabolic band with as many electrons and the same conductivity or Seebeck coefficient. Those are of the electrons alone, and count the undoped crystal's own among them.", "The values without an axis are for grains of all orientations side by side.", "While one sign of carrier conducts, the coefficient depends on how the relaxation time changes with energy, and not on its length. The second set of values has scattering in proportion to the density of states, which in doped crystals missed measurements by more, nearly always falling short, and sometimes had the wrong sign. Among undoped semimetals it had the measured sign in CoSi, NbP, NbAs, TaAs and ScAs, but on r²SCAN's bands not in Fe₂VAl.", "Doping only moves the Fermi level in the static crystal's bands, which is crude at 10²¹ per cm³. Phonon drag and polarons are left out, and whether the crystal can be so doped or so heated isn't calculated.", "The remaining notes are on the crystal's structure and ground state.", "A real form can lie above another if it is made at high pressure or temperature. DFT can also misrank two forms, as r²SCAN puts rutile above anatase, and hcp Co above bcc."], "caution": "Some of these results are doubtful; see the notes after them.", "structure": {"cell": {"a": 6.694, "b": 3.987, "c": 7.699}, "sites": [["Zr", "4c", 0.0271, 0.25, 0.1831], ["Pt", "4c", 0.1443, 0.25, 0.5642], ["Ge", "4c", 0.2543, 0.25, 0.8791]], "relaxed_in": "r²SCAN", "starting_structure": "a measured one from the Crystallography Open Database"}, "values": {"net_doping_per_cm3": [1e+18, 1e+19, 1e+20, 1e+21], "seebeck_coefficient_microvolt_per_K": {"300 K": [-27, -29, -40, -27], "600 K": [-21, -23, -37, -58], "900 K": [-22, -23, -32, -74]}, "seebeck_coefficient_with_scattering_by_density_of_states_microvolt_per_K": {"300 K": [-18, -18, -20, 8], "600 K": [-34, -34, -31, 9], "900 K": [-34, -34, -32, 1]}, "seebeck_coefficient_by_axis_microvolt_per_K": {"a": {"300 K": [27, 26, 20, -44], "600 K": [54, 53, 41, -72], "900 K": [50, 49, 39, -65]}, "b": {"300 K": [-41, -42, -49, -26], "600 K": [-46, -47, -57, -53], "900 K": [-42, -42, -50, -67]}, "c": {"300 K": [-67, -69, -74, -22], "600 K": [-48, -50, -64, -59], "900 K": [-48, -49, -58, -87]}}, "conductivity_over_relaxation_time_1e18_per_ohm_m_s": {"300 K": [15, 15, 17, 43], "600 K": [20, 20, 21, 41], "900 K": [26, 26, 27, 39]}, "conductivity_over_relaxation_time_by_axis_1e18_per_ohm_m_s": {"a": {"300 K": [13, 13, 12, 17], "600 K": [15, 15, 14, 18], "900 K": [19, 19, 18, 20]}, "b": {"300 K": [20, 21, 25, 66], "600 K": [27, 27, 29, 61], "900 K": [35, 35, 37, 56]}, "c": {"300 K": [11, 11, 15, 46], "600 K": [18, 18, 20, 44], "900 K": [25, 25, 26, 42]}}, "undoped_seebeck_coefficient_microvolt_per_K": {"300 K": -27, "600 K": -21, "900 K": -22}, "undoped_seebeck_coefficient_with_scattering_by_density_of_states_microvolt_per_K": {"300 K": -18, "600 K": -34, "900 K": -34}, "undoped_seebeck_coefficient_by_axis_microvolt_per_K": {"a": {"300 K": 27, "600 K": 54, "900 K": 50}, "b": {"300 K": -40, "600 K": -46, "900 K": -42}, "c": {"300 K": -66, "600 K": -48, "900 K": -48}}, "undoped_conductivity_over_relaxation_time_1e18_per_ohm_m_s": {"300 K": 15, "600 K": 20, "900 K": 26}, "undoped_conductivity_over_relaxation_time_by_axis_1e18_per_ohm_m_s": {"a": {"300 K": 13, "600 K": 15, "900 K": 19}, "b": {"300 K": 20, "600 K": 27, "900 K": 35}, "c": {"300 K": 11, "600 K": 18, "900 K": 25}}, "undoped_carriers_of_each_sign_per_cm3": {"300 K": 9.4e+19, "600 K": 1.8e+20, "900 K": 3.4e+20}, "fermi_level_above_the_conduction_band_bottom_eV": {"300 K": [0.07, 0.08, 0.1, 0.29], "600 K": [0.08, 0.09, 0.11, 0.27], "900 K": [0.1, 0.1, 0.11, 0.24]}, "conductivity_mass_in_electron_masses": {"300 K": [0.35, 0.35, 0.37, 0.65], "600 K": [0.45, 0.45, 0.46, 0.71], "900 K": [0.61, 0.61, 0.63, 0.84]}, "seebeck_mass_in_electron_masses": {"300 K": [0.97, 0.97, 0.99, 0.93], "600 K": [0.99, 0.99, 0.99, 1.1], "900 K": [1.1, 1.1, 1.1, 1.3]}, "highest_power_factor_over_relaxation_time_1e10_W_per_m_K2_s": {"300 K": 3.7, "600 K": 14, "900 K": 21}, "doping_at_that_power_factor_per_cm3": {"300 K": 3e+20, "600 K": 1e+21, "900 K": 1e+21}, "seebeck_coefficient_at_that_power_factor_microvolt_per_K": {"300 K": -40, "600 K": -58, "900 K": -74}, "overlap_of_these_bands_eV": 0.24}, "ground_state": {"method": "r²SCAN", "program": "dft", "energy_above_hull_meV_per_atom": 58, "magnetic_order": "none"}, "notes_on_the_results": {"notes": ["The undoped crystal's own electrons and holes change the coefficient by 10 μV/K or more up to 10²⁰ per cm³ at 300 K, up to 10²⁰ at 600 K and up to 10²¹ at 900 K, and the second set's often at heavier doping and lower temperature too. Those values hang on the overlap, and on giving electrons and holes the same relaxation time. HSE06 gives these bands no gap.", "The bands have an overlap of 0.24 eV, against an overlap of 0.33 eV without spin–orbit coupling. A narrow gap or an overlap can change much with the method, and these results with it.", "Within 0.3 eV of their bottom, the conduction bands have minima at a point near k = (0.37, 0, 0.42) (4 valleys). Here k is in the reciprocal axes of the conventional cell. Valleys with a barrier of under 15 meV between them count as one.", "If the real crystal has a gap, even HSE06 may leave it too narrow or closed, since the structure was relaxed without one, which can move the bonds that set it.", "The undoped values hang on the overlap, and the coefficient above all on the assumption that electrons and holes have the same relaxation time.", "The highest power factor is sought among the dopings of 10¹⁷ to 10²¹ per cm³ that give the coefficient the carriers' own sign, and leave the Fermi level within 0.5 eV of the overlap. At 600 and 900 K it is still rising at one of those limits. At 300, 600 and 900 K its coefficient is under 100 μV/K in size, so the carriers' own conduction of heat would leave a poor thermoelectric.", "The remaining notes are on the crystal's structure and ground state.", "The crystal lies 58 meV per atom above another structure of this formula, one built by analogy with a form of TiPtGe, in space group F-43m."]}, "run_times": {"this_property": ["r²SCAN+SOC single point with band energies, 6 runs (12 atoms, 270 k-points): from 38 s (bands at 45 k-points) to 61 s (bands at 167 k-points) on 16 vCPUs (AMD EPYC), summing to 5.3 min.", "BoltzTraP2, band interpolation and Boltzmann transport (12 atoms, 12 bands, 681 irreducible k-points): 31 s on 4 vCPUs (AMD EPYC).", "BoltzTraP2, band interpolation and search for valleys (12 atoms, 12 bands, 681 irreducible k-points): 23 s on 4 vCPUs (AMD EPYC).", "Together these used 89 vCPU-minutes."]}}